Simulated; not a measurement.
{"formula": "Ti2AgSn", "space_group": "P4/mmm", "property": "orbital make-up of the electronic states", "method": {"name": "r²SCAN, with Löwdin's projections of the states", "program": "our DFT code", "known_error": "In our tests on 61 crystals, our DFT code and VASP agreed within 0.05 eV on a centre and 1 point on a share nine times in ten, but another choice of orbitals often changes a share by 10 to 60% of itself, and typically moves a centre by 0.1 eV, or by 0.3 for an early metal's d and 0.7 for a metal's p."}, "notes": ["Our DFT code projects the states on free atoms' orbitals, made orthogonal by Löwdin's method, and our own script averages over energy, so counts and shares are approximate.", "A shell's centre is the mean energy of the middle 80% of its filled states, over all its element's atoms, and its marks are the means around their 10% and 90% points. Its count includes its share of the bonds, so a formally empty shell has one too.", "Energies are from the Fermi level, and states are counted down to −12 eV, or −17 for Ti 3d, Sn 5s and Sn 5p. A shell may have gaps between its marks, so its centre is a mean and needn't be a level. Weight in a distant band can pull a mark far out, and the centre too.", "Densities of states are of both spins, and are converged to about 5%, except beside narrow peaks and in dips. Those at the Fermi level are averaged over about 0.1 eV, so beside a steep edge they take in its tail.", "The rest of the states lies in shells that aren't named, such as most elements' outer s, or in no orbital, as between the atoms. Most metals' empty p shells aren't projected on, so their neighbours' counts and shares take in part of that weight.", "These states are calculated without spin–orbit coupling, which would split Sn 5p.", "The remaining notes are on the crystal's structure and ground state.", "r²SCAN can give a metal moments that are too large, or that the real one lacks, and can choose the wrong order."], "structure": {"cell": {"a": 4.122, "c": 4.286}, "sites": [["Ti", "2e", 0, 0.5, 0.5], ["Ag", "1a", 0, 0, 0], ["Sn", "1c", 0.5, 0.5, 0]], "relaxed_in": "r²SCAN", "starting_structure": "a calculated one from the Alexandria database"}, "values": {"filled_shells": {"Ti 3d": {"electrons_per_atom": 2.9, "centre_eV": -1.7, "lower_mark_eV": -4.5, "upper_mark_eV": -0.5}, "Ag 4d": {"electrons_per_atom": 9.7, "centre_eV": -5.52, "lower_mark_eV": -6.0, "upper_mark_eV": -4.3}, "Sn 5s": {"electrons_per_atom": 1.4, "centre_eV": -8.33, "lower_mark_eV": -9.6, "upper_mark_eV": -3.7}, "Sn 5p": {"electrons_per_atom": 3.3, "centre_eV": -3.41, "lower_mark_eV": -6.0, "upper_mark_eV": -1.2}}, "states_at_the_fermi_level_per_eV_per_atom": 0.29, "mean_states_per_eV_per_atom_in_ranges_from_the_fermi_level": {"−1.5 to 0 eV": 0.66, "−0.3 to 0 eV": 0.29, "0 to 0.3 eV": 0.3, "0 to 1.5 eV": 1.06}, "shares_at_the_fermi_level_percent": {"Ti 3d": 81, "Sn 5p": 6, "Ag 4d": 4, "the rest": 9}, "states_at_the_fermi_level_per_eV_per_atom_of_its_element": {"Ti 3d": 0.47, "Ag 4d": 0.043, "Sn 5s": 0.002, "Sn 5p": 0.068}}, "ground_state": {"method": "r²SCAN", "program": "our DFT code", "energy_above_hull_meV_per_atom": 58, "magnetic_order": "antiferromagnetic"}, "notes_on_the_results": {"notes": ["Within 1.5 eV of the Fermi level the density of states, per eV and atom and averaged over about 0.1 eV, is highest (1.64) at the upper end of that range. Within 1.5 eV of the Fermi level it is lowest (0.29) at −0.05 eV."]}, "run_times": {"this_property": ["Our DFT code, r²SCAN single point with density of states (8 atoms, 324 k-points, 2,048-point k-mesh for the density of states, spin-polarised): 18 s on 16 vCPUs (AMD EPYC)."]}}